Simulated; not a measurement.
{"formula": "MgRuNbO6", "space_group": "P4_2nm", "property": "refractive index and optical absorption", "method": {"name": "r²SCAN by independent particles, moved to HSE06's gap, without excitons, local fields, phonons or spin–orbit coupling", "program": "dft", "known_error": "We have no test on magnets, and in our tests on 54 other crystals with direct gaps over 1.2 eV, it missed the refractive index measured below the gap by 3% on average."}, "notes": ["The onsets share the error of HSE06's gap. In our one test on a magnet of a 4d or 5d metal HSE06's gap was about 2 eV wider than the measured one, and in 44 magnetic insulators of 3d metals it missed by 0.7 eV on average.", "The remaining notes are on the crystal's structure and ground state.", "r²SCAN can choose the wrong magnetic order, or give one to a crystal that really has none."], "caution": "Some of these results are doubtful; see the notes after them.", "structure": {"cell": {"a": 4.684, "c": 9.078}, "sites": [["Mg", "2a", 0, 0, 0], ["Ru", "2a", 0, 0, 0.3308], ["Nb", "2a", 0, 0, 0.6688], ["O", "4c", 0.1883, 0.1883, 0.4953], ["O", "4c", 0.1985, 0.1985, 0.1753], ["O", "4c", 0.2051, 0.2051, 0.823]], "relaxed_in": "r²SCAN", "starting_structure": "a calculated one from the Alexandria database"}, "values": {"refractive_index_at_long_wavelengths": 2.56, "electronic_permittivity": 6.57, "refractive_index_at_589_nm": 2.87, "refractive_index_at_589_nm_by_polarisation": {"across c": 2.85, "along c": 2.91}, "birefringence_at_long_wavelengths": 0.092, "birefringence_at_589_nm": 0.058, "abbe_number": null, "onset_of_direct_absorption_at_1_per_μm_eV": 2.49, "onset_above_band_gap_eV": 0.1, "onset_of_direct_absorption_at_10_per_μm_eV": 2.64, "direct_absorption_at_589_nm_per_μm": 0, "efficiency_of_an_ideal_solar_cell_0.5_μm_thick_by_direct_absorption_percent": 12.4}, "ground_state": {"method": "r²SCAN", "program": "dft", "energy_above_hull_meV_per_atom": 44, "magnetic_order": "antiferromagnetic"}, "notes_on_the_results": {"notes": ["Every transition is moved up by 1.21 eV, which makes the least direct gap 2.39 eV, as in HSE06. That is also its band gap.", "The transition across r²SCAN's least direct gap is forbidden or nearly so: its Kane energy 2|p|²/m is under 0.01 eV. The first transition at that point whose mean Kane energy is 1 eV or more lies 1.43 eV higher.", "The polarisations' onsets lie close together: their spread, from where one reaches 1 per μm to where all do, is 0.06 eV.", "Up to 9 eV, the mean ε₂, smoothed by 0.1 eV, has peaks of 6.6 at 2.9 eV, 8.1 at 4.0 eV, 5.6 at 5.4 eV and 7.1 at 6.3 eV.", "The mean index rises by 0.6147 from 656 to 486 nm, for an Abbe number of 3.0, which doesn't count, since the crystal absorbs at or near those wavelengths.", "Sunlight (AM1.5G) offers 7.6 mA/cm² above the band gap of 2.39 eV, of which a film 500 nm thick on a mirror, with no reflection at its front, absorbs 6.5. With only the radiative loss of a perfect absorber with that gap, a film's efficiency would be 12.4%. That is as uncertain as the absorption near the edge.", "The shift exceeds the gap that it corrects, so the strength of the absorption near the edge is uncertain. Where that absorption is strong, the index is uncertain too, even at long wavelengths. In a magnet one shift for all transitions is crude, and those within an ion's own shell, which colour many such crystals, are missing.", "The remaining notes are on the crystal's structure and ground state.", "Without a U, the gap in r²SCAN of a compound with moments on an open d shell can be several times too narrow.", "The ground state leaves out spin–orbit coupling, which is strong on Ru, and can change or remove the moments, and with them the order and any gap."]}, "run_times": {"this_property": ["HSE06 single point with band energies (36 atoms, 32 k-points, bands at 4 k-points, spin-polarised): 2.0 min on 32 vCPUs (AMD EPYC).", "r²SCAN single point with independent-particle optics, 2 runs (36 atoms, 100 k-points, spin-polarised): 35 s (1 k-point for the optics, 85 empty bands) and 14 min (133 empty bands, k·p interpolation between the k-points) on 16 vCPUs (AMD EPYC).", "Together these used 4.9 vCPU-hours."]}}